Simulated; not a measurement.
{"formula": "Cd2ZnSe3", "space_group": "Imm2", "property": "thermal expansion", "method": {"name": "the quasi-harmonic approximation to first order (Grüneisen's relation), by finite displacements in r²SCAN+rVV10", "program": "The DFT code for the forces and stresses, with our own scripts for the phonons and their sums", "known_error": "In our test of r²SCAN on 31 insulators without moments, mostly simple and all bonded in three dimensions, the mean coefficient near 300 K was typically 9% from the measured one, and nine in ten were within 20%, while the seven whose axes were compared, all uniaxial, were typically 1 × 10⁻⁶/K off along an axis and 4 at worst, which a crystal that expands more may exceed."}, "notes": ["The phonons are frozen waves at 13 special wavevectors, in supercells of up to 24 atoms, with the crystal pulled and pushed by up to 0.8%.", "The modes and the stiffness are kept as at 0 K, so above 300 K a real crystal's coefficient usually rises further than these do.", "The full quasi-harmonic approximation, which lets the crystal soften as it swells and here, as a simplification, takes each frequency as a straight line in the strain, tends to overshoot in insulators.", "The listed modes are at the volume of 0 K, and their Grüneisen parameters are for pressure from all sides. A single mode's is less sure than a group's, above all at a low frequency.", "Left out are defects, melting and other changes of phase, and any anharmonicity beyond the modes' shift with strain.", "A mean coefficient is over the directions, and at one temperature unless a range is named. The bulk moduli are Reuss's bound. Those at 0 and 300 K are the static lattice's at those temperatures' volumes, so they have only the softening that comes from swelling. The modes are grouped by frequency, and their Grüneisen parameters are weighted by heat capacity. Those, the thermal pressures and any compliances are at the volume of 0 K with zero-point motion, and the mean coefficient is the thermal pressure over three times the modulus there.", "Wavevectors q are in the reciprocal axes of the conventional cell.", "The remaining notes are on the crystal's structure and ground state.", "The gap in r²SCAN+rVV10 is typically 20 to 30% too narrow, by our tests."], "values": {"mean_linear_expansion_at_300_K_1e-6_per_K": 4.9, "expansion_by_axis_at_300_K_1e-6_per_K": {"a": 5.4, "b": 4.2, "c": 5.1}, "thermal_pressure_by_axis_at_300_K_MPa_per_K": {"a": 0.85, "b": 0.82, "c": 0.86}, "compliances_at_0_K_per_TPa": {"S11": 19.4, "S22": 18.8, "S33": 32.4, "S12": 0.49, "S13": -13.5, "S23": -13.6}, "mean_linear_expansion_by_temperature_1e-6_per_K": {"100 K": 1.7, "200 K": 4.3, "300 K": 4.9, "400 K": 5.2, "500 K": 5.3, "700 K": 5.4, "1000 K": 5.4, "1300 K": 5.5}, "mean_linear_expansion_from_300_to_1000_K_1e-6_per_K": 5.3, "fully_quasi_harmonic_expansion_at_300_K_1e-6_per_K": 5.1, "mean_gruneisen_parameter_at_300_K": 0.56, "mean_frequency_by_third_of_the_modes_cm-1": {"lowest": 50, "middle": 151, "highest": 199}, "gruneisen_parameter_by_third_of_the_modes": {"lowest": -1.3, "middle": 1.3, "highest": 1.8}, "part_of_mean_expansion_by_third_of_the_modes_1e-6_per_K": {"lowest": -3.9, "middle": 3.9, "highest": 4.9}, "thermal_pressure_at_300_K_MPa_per_K": 0.84, "zero_point_swelling_percent_of_volume": 0.33, "volume_at_300_K_Å3_per_atom": 26.39, "density_at_300_K_g_per_cm3": 5.53, "static_bulk_modulus_GPa": 58, "bulk_modulus_at_0_K_GPa": 57, "bulk_modulus_at_300_K_GPa": 57, "heat_capacity_at_constant_pressure_at_300_K_J_per_K_mol_atoms": 24.0, "specific_heat_at_300_K_J_per_g_K": 0.273, "calculated_wavevectors": [{"at": "q = (0, 1/2, 0)", "percent_of_zone": 6.2, "modes_as_cm-1_and_gruneisen_parameter": [[17, -1.8], [28, -0.5], [39, -2.6], [50, 1.1], [53, -1.9], [58, -1.1], [68, -0.3], [122, 1.1], [154, 1.3], [173, 1.55], [173, 1.48], [179, 1.7], [181, 1.67], [188, 1.61], [193, 2.5], [198, 1.6], [211, 1.64], [229, 1.4]]}, {"at": "q = (0, 1/4, 1/4)", "percent_of_zone": 6.2, "modes_as_cm-1_and_gruneisen_parameter": [[27, -0.6], [27, -1.2], [39, -2.9], [53, -1.6], [56, 0.6], [59, -0.4], [66, -0.1], [133, 1.1], [136, 1.1], [174, 1.56], [175, 1.59], [179, 1.65], [181, 1.62], [192, 2.55], [193, 1.51], [197, 1.61], [212, 1.78], [225, 1.37]]}, {"at": "q = (0, 3/4, 1/4)", "percent_of_zone": 6.2, "modes_as_cm-1_and_gruneisen_parameter": [[30, -2.0], [31, -1.8], [35, -2.7], [43, -1.6], [52, -1.8], [53, -1.3], [93, 1.0], [122, 1.0], [138, 1.2], [174, 1.57], [177, 1.83], [179, 1.67], [181, 1.69], [191, 1.65], [193, 2.52], [198, 1.34], [213, 1.57], [222, 1.47]]}, {"at": "q = (0, 0, 1/2)", "percent_of_zone": 6.2, "modes_as_cm-1_and_gruneisen_parameter": [[34, -3.0], [38, -2.2], [39, -1.9], [46, -1.2], [47, -1.0], [51, -1.3], [96, 1.3], [124, 0.9], [132, 0.9], [177, 1.61], [177, 1.8], [177, 1.59], [182, 1.63], [188, 1.77], [191, 2.58], [202, 1.42], [215, 1.69], [218, 1.36]]}, {"at": "q = (1/4, 1/4, 0)", "percent_of_zone": 6.2, "modes_as_cm-1_and_gruneisen_parameter": [[31, -1.1], [40, -0.6], [52, -1.5], [57, -0.9], [64, -0.8], [67, 0.1], [83, 0.4], [140, 1.3], [146, 1.3], [168, 1.4], [175, 1.63], [182, 1.66], [184, 1.76], [188, 1.7], [198, 1.78], [204, 1.78], [209, 1.88], [218, 1.57]]}, {"at": "q = (1/4, 3/4, 0)", "percent_of_zone": 6.2, "modes_as_cm-1_and_gruneisen_parameter": [[40, -2.2], [42, -1.6], [46, -1.7], [52, -1.3], [57, -1.1], [70, -0.5], [98, 1.3], [125, 1.3], [147, 1.2], [173, 1.54], [179, 1.77], [182, 1.77], [184, 1.78], [189, 1.73], [195, 1.63], [203, 2.0], [210, 1.61], [219, 1.5]]}, {"at": "q = (1/4, 1/2, 1/4)", "percent_of_zone": 12.5, "modes_as_cm-1_and_gruneisen_parameter": [[37, -1.4], [43, -1.9], [48, -0.9], [52, -1.3], [63, -0.7], [70, -0.4], [97, 1.0], [133, 1.2], [137, 1.2], [175, 1.53], [178, 1.73], [182, 1.76], [184, 1.78], [189, 1.72], [195, 1.54], [203, 1.96], [208, 1.79], [218, 1.57]]}, {"at": "q = (1/4, 0, 1/4)", "percent_of_zone": 6.2, "modes_as_cm-1_and_gruneisen_parameter": [[31, -1.8], [31, -1.5], [47, -2.0], [52, -1.3], [67, -0.6], [73, -0.4], [95, 0.9], [139, 1.2], [140, 1.2], [171, 1.44], [177, 1.69], [178, 1.74], [183, 1.82], [189, 1.64], [194, 1.68], [204, 2.0], [213, 1.83], [214, 1.52]]}, {"at": "q = (1/4, 1, 1/4)", "percent_of_zone": 6.2, "modes_as_cm-1_and_gruneisen_parameter": [[40, -2.5], [47, -1.5], [48, -1.2], [53, -1.0], [56, -0.9], [69, -0.3], [112, 1.2], [119, 1.1], [135, 1.1], [176, 1.8], [181, 1.66], [183, 1.7], [185, 1.74], [191, 1.54], [191, 1.81], [202, 1.99], [210, 1.56], [216, 1.61]]}, {"at": "q = (1/4, 1/4, 1/2)", "percent_of_zone": 12.5, "modes_as_cm-1_and_gruneisen_parameter": [[39, -1.9], [43, -1.5], [47, -1.4], [51, -0.9], [62, -0.6], [70, -0.3], [112, 1.0], [124, 1.1], [134, 1.1], [174, 1.6], [179, 1.79], [182, 1.74], [184, 1.8], [190, 1.7], [192, 1.65], [204, 1.91], [209, 1.64], [215, 1.68]]}, {"at": "q = (1/2, 0, 0)", "percent_of_zone": 6.2, "modes_as_cm-1_and_gruneisen_parameter": [[40, -2.2], [45, -2.6], [48, -1.9], [55, -1.7], [58, -0.9], [71, -0.6], [120, 1.0], [143, 1.2], [148, 1.2], [177, 1.54], [180, 1.69], [184, 1.7], [188, 1.57], [191, 1.68], [193, 1.87], [198, 2.06], [204, 1.69], [213, 1.78]]}, {"at": "q = (1/2, 1/4, 1/4)", "percent_of_zone": 12.5, "modes_as_cm-1_and_gruneisen_parameter": [[39, -2.6], [45, -2.0], [50, -1.3], [55, -1.1], [64, -1.1], [68, -0.6], [127, 0.8], [135, 1.1], [152, 1.2], [173, 1.48], [180, 1.79], [182, 1.7], [188, 1.58], [191, 1.81], [195, 1.77], [198, 1.92], [203, 1.9], [213, 1.78]]}, {"at": "q = (1/2, 1/2, 1/2)", "percent_of_zone": 6.2, "modes_as_cm-1_and_gruneisen_parameter": [[40, -2.1], [43, -2.0], [52, -0.7], [57, -0.9], [62, -0.9], [71, -0.8], [131, 0.7], [133, 1.1], [152, 1.1], [168, 1.4], [179, 1.82], [183, 1.71], [187, 1.76], [189, 1.63], [194, 1.91], [198, 1.99], [205, 1.83], [213, 1.81]]}]}, "structure": {"cell": {"a": 4.179, "b": 12.61, "c": 5.976}, "sites": [["Cd", "4d", 0, 0.3367, 0], ["Zn", "2a", 0, 0, 0.0014], ["Se", "2b", 0, 0.5, 0.7237], ["Se", "4d", 0, 0.1586, 0.7676]], "relaxed_in": "r²SCAN+rVV10", "starting_structure": "a calculated one from the Alexandria database"}, "ground_state": {"method": "r²SCAN+rVV10", "program": "dft", "energy_above_hull_meV_per_atom": 8, "magnetic_order": "none"}, "notes_on_the_results": {"notes": ["As a check, a set that samples the zone more coarsely (7 special wavevectors, in supercells of up to 24 atoms) gives a mean coefficient of 5.0 × 10⁻⁶/K and a mean Grüneisen parameter of 0.56, both at 300 K. Along an axis the two sets' coefficients differ by up to 0.5 × 10⁻⁶/K. Both sets were chosen by the learned potentials PET-OMAD and PET-MAD, which give 4.9 and 5.8 × 10⁻⁶/K for the mean coefficient at 300 K, on structures that the potentials relaxed and DFT didn't.", "In the coarser set of wavevectors, the Grüneisen parameters of the groups of modes differ by up to 0.02, and their mean frequencies by up to 1%.", "Modes with a negative Grüneisen parameter, which stiffen as the crystal swells, take 4.0 × 10⁻⁶/K from the mean coefficient, which is 45% of what the rest adds. In the coarser set that share is 44%. They lie at 46 cm⁻¹ on average, with 55% of their kinetic energy on Cd.", "In DFT the crystal has no imaginary mode at the wavevectors that were calculated for these numbers, near the volume that zero-point motion gives it. It is stable throughout the zone in the learned potentials PET-OMAD, PET-MAD and PET-OMat, on structures that the potentials relaxed and DFT didn't.", "A separate calculation of its harmonic spectrum, by frozen waves, found no imaginary mode at its own wavevectors."]}, "run_times": {"this_property": ["The learned potential PET-OMAD, relaxation, and quasi-harmonic phonons in supercells (6-atom unit cell): 2.1 min on 4 vCPUs (AMD EPYC).", "The learned potential PET-MAD, relaxation, and quasi-harmonic phonons in supercells (6-atom unit cell): 3.0 min on 4 vCPUs (AMD EPYC).", "The learned potential PET-OMat, relaxation, and quasi-harmonic phonons in supercells (6-atom unit cell): 2.0 min on 4 vCPUs (AMD EPYC).", "r²SCAN+rVV10 single point, 26 runs (6 atoms, 144 k-points): 7 to 11 s each on 4 vCPUs (AMD EPYC), summing to 4.1 min.", "r²SCAN+rVV10 single point, 834 runs (24 atoms): from 16 s (36 k-points) to 1.8 min (50 k-points) on 16 vCPUs, summing to 6.9 h.", "Together these used 112 vCPU-hours."]}}